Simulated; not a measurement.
{"formula": "Ba3SrZn2W2O12", "space_group": "R3m", "property": "point defect", "of": {"defect": "Al on Zn's site", "site": ["Zn", "3a", 0, 0, 0.1246]}, "method": {"name": "HSE06 supercell at one k-point, with the atoms held where r²SCAN left them after a search in PBEsol, and corrected for its size", "program": "VASP 6.6.1, with our DFT code for the band gap and the permittivities, and pydefect 0.10.1 for the correction"}, "notes": ["Charges from +1 to −1 were calculated, in a supercell of 60 atoms whose images lie 9.9 Å apart. There, at one mean-value k-point, away from Γ, VASP relaxed eleven defect structures with PBEsol, and then, with r²SCAN, the best at each charge that the defect held. A relaxation stops, often at its first step in the second functional, once it is predicted to gain under 4 meV more in the first or 8 meV in the second, and that gain is counted. One that runs out of steps may have up to 50 meV left. The size correction (after Kumagai and Oba) uses a static permittivity of 34 to 36 by axis. Of two sites it is on the one that is lowest at a charge of +1, by 0.21 eV in PBEsol. Its other charges were started only there, and on another site its levels may differ.", "Only the nearest neighbours are listed, so longer bonds may be left out.", "In such a compound of W, HSE06's gap may be too wide as well as too narrow, and the levels' depths err with it.", "The remaining notes are on the crystal's structure and ground state.", "In a wide-gap oxide of Ti, V, Nb, Ta, Mo or W, the gap in r²SCAN is typically 0 to 15% below the measured edge of absorption, by our tests."], "caution": "Some of these results are doubtful; see the notes after them.", "structure": {"cell": {"a": 5.716, "c": 27.984}, "sites": [["Ba", "3a", 0, 0, 0], ["Ba", "3a", 0, 0, 0.2499], ["Ba", "3a", 0, 0, 0.4997], ["Sr", "3a", 0, 0, 0.7498], ["Zn", "3a", 0, 0, 0.1246], ["Zn", "3a", 0, 0, 0.6251], ["W", "3a", 0, 0, 0.3756], ["W", "3a", 0, 0, 0.8739], ["O", "9b", 0.1576, 0.8424, 0.8339], ["O", "9b", 0.1599, 0.8401, 0.3362], ["O", "9b", 0.1745, 0.8255, 0.0816], ["O", "9b", 0.1748, 0.8252, 0.5806]], "relaxed_in": "r²SCAN", "starting_structure": "a calculated one from the Materials Project"}, "values": {"host_band_gap_eV": 4.48, "stable_charges": null, "transition_levels": [{"charges": "+1/0", "above_valence_band_eV": null, "below_conduction_band_eV": null}]}, "ground_state": {"method": "r²SCAN", "program": "our DFT code", "energy_above_hull_meV_per_atom": 6, "magnetic_order": "none"}, "notes_on_the_results": {"notes": ["VASP then ran HSE06 on two of the defect's structures and on the perfect cell, with the atoms held. Those are the states that were stable in r²SCAN or might become so, and the hybrid hasn't tested any other charge. The valence-band top is the perfect cell's highest level, moved by r²SCAN's step from its k-point to the true top, and the gap of 4.5 eV is HSE06's by our DFT code. These values leave out spin–orbit coupling, which narrows the ground state's gap by 0.09 eV.", "The study in r²SCAN has these doubts. An electron traps itself beside it by 0.59 eV, and in the perfect crystal by 0.46 eV, so the defect hardly binds it, and the energy and levels at a charge of 0 aren't counted. The hybrid ran only on its structures, so a level beside a charge of 0 isn't settled here either.", "As the Fermi level rises through the gap, the defect's charge seems to go from +1 to 0. (+1/0) isn't settled, and came out 4.06 eV above the valence-band top and 0.42 eV below the conduction-band bottom. No negative state was found to be stable in the gap (but no starting structure put a second electron into the first one's distortion).", "Counting from the valence-band top, the study from r²SCAN's energies, in the same gap, has (+1/0) at 3.89 eV. That study's energy at a charge of 0 isn't plain r²SCAN's, whose self-interaction tends to spread a carrier. The trapped electron's energy is taken from its orbital, as calculated in the same structure without that carrier. Not all of that study's levels are settled.", "At a charge of +1, it has 6 O at 1.98 to 2.00 Å, where Zn had 6 O at 2.11 Å. At a charge of 0, with one unpaired electron and 79% of the atoms' spin on one W, it has 6 O at 1.90 to 2.01 Å, where Zn had 6 O at 2.11 Å.", "With self-interaction taken out, the study in r²SCAN traps an electron 0.59 eV from the conduction-band bottom, at a charge of 0. Methods can differ by half an eV or more on such a carrier, even on one structure.", "At a charge of −1 the extra electrons spread widely from each of the search's usual starting structures that settled in PBEsol, whose conduction band lies too low. A DX centre isn't ruled out."], "on_the_method": {"known_error": "Twenty donors' levels were 0.13 eV from measured ones on average, but the eight deeper than 0.1 eV were 0.3 off and the worst 1.2."}}, "run_times": {"this_property": ["Our DFT code, r²SCAN single point (20 atoms, 32 k-points): 15 s on 4 vCPUs (Intel Xeon).", "Our DFT code, HSE06 single point with band energies (20 atoms, 25 k-points, bands at 3 k-points): 63 s on 16 vCPUs (AMD EPYC).", "Our DFT code, r²SCAN single point with band energies (20 atoms, 108 k-points, bands at 4 k-points): 24 s on 4 vCPUs (Intel Xeon).", "Our DFT code, r²SCAN DFPT Γ-point phonons, permittivity and Born charges with their ground state (20 atoms, 32 k-points, further k-points of its own for the field's response): 41 s on 16 vCPUs (AMD EPYC).", "pydefect, finite-size charge corrections, 16 runs: 2 to 3 s each on 4 vCPUs, summing to 37 s.", "Its runs, timed or not, include those on the perfect crystal, and the semilocal search for the defect's structures."]}}